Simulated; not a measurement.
{"formula": "Tl5Nb2S4Cl9", "space_group": "Immm", "property": "band gap", "method": {"name": "HSE06, without phonons or spin–orbit coupling, but for the values that name the coupling", "program": "dft", "known_error": "We have no test on such crystals, and in our tests on other compounds of early transition metals HSE06 was usually wider than the measured gap, mostly an edge of absorption, by 0.4 to 1.0 eV."}, "notes": ["The change that spin–orbit coupling makes to the gap is from HSE06 made self-consistent with it.", "In our tests on five halides of Tl or Pb, HSE06's gap with the coupling was 0.4 to 1.0 eV narrower than the measured one.", "Coordinates of k are in the reciprocal axes of the conventional cell."], "values": {"band_gap_eV": 2.42, "gap_type": "direct", "valence_top_at": "zone-boundary point k = (0.5, 0.5, 0)", "conduction_bottom_at": "zone-boundary point k = (0.5, 0.5, 0)", "least_direct_gap_eV": 2.42, "band_gap_with_spin_orbit_eV": 2.4, "least_direct_gap_with_spin_orbit_eV": 2.4}, "structure": {"cell": {"a": 6.939, "b": 9.411, "c": 15.686}, "sites": [["Tl", "2a", 0, 0, 0], ["Tl", "8l", 0, 0.2834, 0.3343], ["Nb", "4j", 0.5, 0, 0.4079], ["S", "8n", 0.2558, 0.3932, 0], ["Cl", "2b", 0, 0.5, 0.5], ["Cl", "8l", 0, 0.2343, 0.1379], ["Cl", "8m", 0.2525, 0, 0.2891]], "relaxed_in": "r²SCAN+rVV10", "starting_structure": "a calculated one from the Materials Project"}, "ground_state": {"method": "r²SCAN+rVV10", "program": "dft", "energy_above_hull_meV_per_atom": 0, "band_gap_eV": 1.66, "band_gap_with_spin_orbit_eV": 1.65, "magnetic_order": "none"}, "notes_on_the_results": {"notes": ["The valence bands are as high at the zone-boundary point k = (0.5, 0, 0.5), to within 0.01 eV.", "The conduction bands are as low at the zone-boundary point k = (0.5, 0.5, 0.5), to within 0.01 eV."]}, "run_times": {"this_property": ["HSE06 single point with band energies (20 atoms, 32 k-points, bands at 4 k-points): 39 s on 32 vCPUs (AMD EPYC).", "HSE06 single point with band energies (20 atoms, 12 k-points, bands at 4 k-points): 34 s on 16 vCPUs (AMD EPYC).", "HSE06+SOC single point with band energies (20 atoms, 12 k-points, bands at 4 k-points): 2.6 min on 32 vCPUs (AMD EPYC).", "Together these used 1.9 vCPU-hours."]}}